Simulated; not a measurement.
{"formula": "BaIrO3", "space_group": "Cmcm", "property": "relaxed structure and formation energy", "method": {"name": "r²SCAN", "program": "Our DFT code, and our DFT code for spin–orbit coupling, in r²SCAN's locally collinear form", "known_error": "On oxides and halides in our tests, it missed measured formation enthalpies by 0.07 eV per atom and volumes by 1% on average. Its competing phases and elements may have used any of our builds. Put on one zero, their energies agreed within 0.13 meV per atom in nine of ten, but about one magnetic run in fifty ended in another state."}, "notes": ["A learned potential took the relaxation's first steps, and DFT finished it. No distortion of lower symmetry was looked for, except any that an order of spins or orbitals brings, so the crystal may be unstable against one.", "The values with spin–orbit coupling rest on a further run, with no atom moved and the spins started along c. All the others leave it out. In our tests on six compounds, our DFT code and VASP differed by 0.01 eV per atom on average in the coupling's effect on the formation energy.", "The hull is built from a list of measured and predicted phases of these elements, in the same method. Most of those were relaxed by a learned potential and then loosely by DFT, which in a few left the potential's cell as it was.", "In our tests the cohesive energies of 22 transition metals missed by 0.4 eV per atom on average, and a compound carries its elements' errors in proportion.", "The states at the Fermi level are averaged over about 0.1 eV.", "A label such as O1 counts that element's sites, in the structure's order.", "The formation energy is relative to bcc Ba, fcc Ir and O₂ molecules.", "Without a U, r²SCAN can turn an insulating oxide or halide with moments into a metal.", "r²SCAN can give a metal moments that are too large, or that the real one lacks, and can choose the wrong order."], "caution": "Some of these results are doubtful; see the notes after them.", "values": {"formation_energy_eV_per_atom": -1.75, "energy_above_hull_meV_per_atom": 76, "cohesive_energy_eV_per_atom": 5.29, "band_gap_eV": 0.0, "states_at_fermi_level_per_eV_per_atom": 0.31, "unenhanced_sommerfeld_coefficient_mJ_per_K2_per_mol_of_atoms": 0.74, "density_g_per_cm3": 9.29, "volume_Å3_per_atom": 13.49, "magnetic_order": "antiferromagnetic", "kind_of_order_is_decided_in_this_method": false, "net_moment_μB_per_formula_unit": 0.0, "formation_energy_with_spin_orbit_eV_per_atom": -1.77, "band_gap_with_spin_orbit_eV": 0.0, "states_at_fermi_level_with_spin_orbit_per_eV_per_atom": 0.37, "dimensions_of_bonding": 3, "is_polar": false, "nearest_neighbours_Å": {"Ir–O": 2.0, "Ba–O": 2.68}, "neighbours": {"Ba": "8 O (4 at 2.68 and 4 at 2.72 Å) [1 more O at 3.25 Å]", "Ir": "6 O (2 at 2.00 and 4 at 2.06 Å) [IrO₆ octahedron, angles 74 to 106°]", "O1": "2 Ir at 2.00 Å (146° apart) and 2 Ba at 2.68 Å", "O2": "2 Ir at 2.06 Å (106° apart) and 3 Ba (1 at 2.68 and 2 at 2.72 Å)"}, "shortest_distances_of_other_pairs_Å": {"Ba–Ir": 3.28, "Ba–Ba": 3.29, "Ir–Ir": 3.29}, "lowest_mixture_of_other_formulas": [{"formula": "Ba6Ir5O16", "space_group": "Cmce", "share_of_atoms": 0.9, "formation_energy_eV_per_atom": -1.919, "structure_is_by_analogy": true}, {"formula": "IrO2", "space_group": "P4_2/mnm", "share_of_atoms": 0.1, "formation_energy_eV_per_atom": -0.949, "structure_is_from": "the Materials Project"}], "energy_above_that_mixture_meV_per_atom": 72}, "measured": ["Measured on BaIrO3 (3C): Sommerfeld coefficient 1.37 mJ/(K²·mol of atoms) (low-temperature specific heat).", "Measured on BaIrO3 (5H, C2/m): density 9.08 g/cm³ (crystallographic density).", "Measured on BaIrO3 (9R, C2/m): density 8.84 g/cm³ (crystallographic density).", "Measured on BaIrO3 (9R, C2/m): optical gap 0.15 eV (single crystal, approximate, gap opening below the 180 K magnetic transition).", "Measured on BaIrO3 (9-layer polytype, C2/m): saturation moment per atom 0.006 μB (5 K, magnetisation).", "Measured on BaIrO3 (9R, C2/m): saturation moment per atom 0.006 μB (single crystal, weak ferromagnetism, approximate, below Tc).", "Measured on BaIrO3 (Pm-3m): volume 13.79 Å³/atom (diffraction)."], "structure": {"cell": {"a": 3.29, "b": 10.733, "c": 7.642}, "sites": [["Ba", "4c", 0, 0.2482, 0.25], ["Ir", "4a", 0, 0, 0], ["O", "4c", 0, 0.9455, 0.25], ["O", "8f", 0, 0.3879, 0.5402]], "relaxed_in": "r²SCAN", "before_relaxation": {"source": "a calculated one from the Alexandria database", "space_group": "Cmcm", "cell": {"a": 3.343, "b": 10.837, "c": 7.706}, "sites": [["Ba", "4c", 0, 0.2482, 0.25], ["Ir", "4a", 0, 0, 0], ["O", "4c", 0, 0.945, 0.25], ["O", "8f", 0, 0.3878, 0.5396]]}}, "notes_on_the_results": {"notes": ["Through its 8 O, Ba shares faces with 2 Ba, edges with 4 Ba and 6 Ir, and corners with 4 Ir. Through its 6 O, Ir shares edges with 6 Ba and 2 Ir, and corners with 4 Ba and 2 Ir (Ir–O–Ir 146°).", "The crystal lies 76 meV per atom above another structure of this formula, one from our own calculations in space group Pnma. That structure has a formation energy of −1.826 eV per atom and 14.8 Å³ per atom, and is listed with 20 atoms in its primitive cell. On its own mesh of k-points, that structure's gap is zero in r²SCAN.", "Another structure of this formula, a measured one (COD 4124001) in space group C2/m, lies 65 meV per atom below the crystal.", "The magnetic order is undecided, since the lowest states are too close to rank with confidence.", "The moments vanish in a run with spin–orbit coupling, so the magnetic order that is given may exist only without it.", "The run with the coupling was started afresh, and also from larger moments. The starts ended within 0.1 meV per atom of each other, and the first is given.", "With spin–orbit coupling, Ir's spin density can point many ways within each atom, and r²SCAN has no unique form for that. The run with it takes the locally collinear form, which follows the spin's direction at each point. The gap and Ir's spin can depend strongly on that choice, and on the code. The projected form, which is our DFT code's default and takes only the spin along one axis, tends to give narrower gaps, and the multicollinear form wider ones. None is known to be the most accurate. We haven't tested this form's energies or densities of states against another code."]}, "run_times": {"relaxation_and_ground_state": ["The learned potential PET-MAD, first guess at the structure, which DFT may not use (10 atoms): 7 s on 4 vCPUs (AMD EPYC).", "Our DFT code, r²SCAN single point, 7 runs (10 atoms): from 10 s (80 k-points, spin-polarised) to 26 s (288 k-points, spin-polarised, light settings) on 4 vCPUs (Intel Xeon), summing to 2.3 min.", "Our DFT code, r²SCAN single point, 15 runs (spin-polarised): from 8 s (20 atoms, 120 k-points, light settings) to 45 s (20 atoms, 384 k-points) on 16 vCPUs (Intel Xeon), summing to 5.4 min.", "Our DFT code, r²SCAN relaxation, 2 runs (spin-polarised): 17 s (10 atoms, 288 k-points, 5 steps) and 22 s (20 atoms, 160 k-points, 4 steps) on 16 vCPUs (Intel Xeon).", "Our DFT code, r²SCAN single point with band energies (20 atoms, 384 k-points, bands at 188 k-points, spin-polarised): 80 s on 16 vCPUs (Intel Xeon).", "Our DFT code, r²SCAN single point (20 atoms, 96 k-points, with the density of states on a finer mesh, spin-polarised): 93 s on 16 vCPUs (Intel Xeon).", "Our DFT code, r²SCAN+SOC single point, 2 runs (20 atoms, 96 k-points, with the density of states on a finer mesh): 4.8 to 17 min each on 16 vCPUs (Intel Xeon).", "Together these used 8.4 vCPU-hours."]}}